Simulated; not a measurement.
{"formula": "Cs2KInF6", "space_group": "Fm-3m", "property": "orbital make-up of the electronic states", "method": {"name": "r²SCAN, with Löwdin's projections of the states", "program": "our DFT code", "known_error": "In our tests on 61 crystals, our DFT code and VASP agreed within 0.05 eV on a centre and 1 point on a share nine times in ten, but another choice of orbitals often changes a share by 10 to 60% of itself, and typically moves a centre by 0.1 eV, or by 0.3 for an early metal's d and 0.7 for a metal's p."}, "notes": ["Our DFT code projects the states on free atoms' orbitals, made orthogonal by Löwdin's method, and our own script averages over energy, so counts and shares are approximate.", "A shell's centre is the mean energy of the middle 80% of its filled states, over all its element's atoms, and its marks are the means around their 10% and 90% points. Its count includes its share of the bonds, so a formally empty shell has one too.", "What a shell has below the lowest energy that is counted, as in the 2s bands of N, O and F, is left out, so its count can be short.", "Energies are from the valence-band top, and states are counted down to −12 eV, or −17 for Cs 5p, K 3p and In 5s. A shell may have gaps between its marks, so its centre is a mean and needn't be a level. Weight in a distant band can pull a mark far out, and the centre too.", "The shares of the highest filled and the lowest empty state are means over any states that are degenerate with them. Those within 0.3 eV can differ, since a flatter band nearby can outweigh that state.", "The empty d shell of Cs isn't projected on, so the other atoms' shares take in part of that weight.", "These states are calculated without spin–orbit coupling, which would split Cs 5p and In 5p.", "The remaining notes are on the crystal's structure and ground state.", "The gap of a halide in r²SCAN is typically 25 to 35% too narrow, by our tests."], "caution": "Some of these results are doubtful; see the notes after them.", "structure": {"cell": {"a": 9.258}, "sites": [["Cs", "8c", 0.25, 0.25, 0.25], ["K", "4a", 0, 0, 0], ["In", "4b", 0.5, 0.5, 0.5], ["F", "24e", 0.2752, 0, 0]], "relaxed_in": "r²SCAN", "starting_structure": "a calculated one from the Materials Project"}, "values": {"filled_shells": {"Cs 5p": {"electrons_per_atom": 5.9, "centre_eV": -4.45, "lower_mark_eV": -4.6, "upper_mark_eV": -3.8}, "K 3p": {"electrons_per_atom": 6.0, "centre_eV": -8.99, "lower_mark_eV": -9.0, "upper_mark_eV": -8.9}, "In 5s": {"electrons_per_atom": 0.4, "centre_eV": -3.32, "lower_mark_eV": -3.4, "upper_mark_eV": -3.3}, "In 5p": {"electrons_per_atom": 0.6, "centre_eV": -2.03, "lower_mark_eV": -4.5, "upper_mark_eV": -1.4}, "F 2p": {"electrons_per_atom": 5.7, "centre_eV": -0.68, "lower_mark_eV": -2.2, "upper_mark_eV": -0.1}}, "shares_within_0.3_eV_of_the_valence_band_top_percent": {"F 2p": 96, "the rest": 4}, "shares_within_0.3_eV_of_the_conduction_band_bottom_percent": {"In 5s": 21, "F 2p": 10, "the rest": 69}, "shares_of_the_highest_filled_state_percent": {"F 2p": 94, "the rest": 6}, "shares_of_the_lowest_empty_state_percent": {"In 5s": 19, "F 2p": 8, "the rest": 73}}, "ground_state": {"method": "r²SCAN", "program": "our DFT code", "energy_above_hull_meV_per_atom": 0, "magnetic_order": "none"}, "notes_on_the_results": {"notes": ["The highest energy at which Cs 5p holds most of the states is −4.19 eV, and the next band begins 0.70 eV above that. The highest energy at which K 3p holds most of the states is −8.94 eV, and the next band begins 4.20 eV above that.", "The rest of the states lies in shells that aren't named, such as most elements' outer s, or in no orbital, as between the atoms. At the conduction-band bottom it is so large that the named shells are a poor description. Most metals' empty p shells aren't projected on, so their neighbours' counts and shares take in part of that weight."]}, "run_times": {"this_property": ["Our DFT code, r²SCAN single point with density of states (10 atoms, 5×5×5 k-mesh, 11×11×11 k-mesh for the density of states): 9 s on 16 vCPUs (Intel Xeon)."]}}